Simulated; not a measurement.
{"formula": "Cu2Au6In", "space_group": "C2/m", "property": "relaxed structure and formation energy", "method": {"name": "r²SCAN", "program": "dft", "known_error": "On alloys and other crystals with few anions or none in our tests, it missed measured formation enthalpies by 0.05 eV per atom and volumes by 1.5% on average. Its competing phases and elements may have used any of our builds. Put on one zero, their energies agreed within 0.13 meV per atom in nine of ten, but about one magnetic run in fifty ended in another state."}, "notes": ["A learned potential took the relaxation's first steps, and DFT finished it. No distortion of lower symmetry was looked for, except any that an order of spins or orbitals brings, so the crystal may be unstable against one.", "The values with spin–orbit coupling rest on a further run, with no atom moved. All the others leave it out.", "The hull is built from a list of measured and predicted phases of these elements, in the same method. Most of those were relaxed by a learned potential and then loosely by DFT, which in a few left the potential's cell as it was.", "In our tests the cohesive energies of 22 transition metals missed by 0.4 eV per atom on average, and a compound carries its elements' errors in proportion.", "The states at the Fermi level are averaged over about 0.1 eV.", "A label such as Au1 counts that element's sites, in the structure's order.", "The formation energy is relative to fcc Cu, fcc Au and tetragonal In.", "Our list of phases has no other structure of this formula, so none was compared."], "structure": {"cell": {"a": 9.077, "b": 3.953, "c": 8.728, "beta": 106.28}, "sites": [["Cu", "4i", 0.3199, 0, 0.7593], ["Au", "4i", 0.0056, 0, 0.3227], ["Au", "4i", 0.3275, 0, 0.1128], ["Au", "4i", 0.3354, 0, 0.4457], ["In", "2a", 0, 0, 0]], "relaxed_in": "r²SCAN", "before_relaxation": {"source": "a calculated one from the Alexandria database", "space_group": "C2/m", "cell": {"a": 9.06, "b": 4.047, "c": 8.833, "beta": 105.75}, "sites": [["Cu", "4i", 0.3216, 0, 0.7603], ["Au", "4i", 0.0045, 0, 0.3237], ["Au", "4i", 0.329, 0, 0.113], ["Au", "4i", 0.3347, 0, 0.4456], ["In", "2a", 0, 0, 0]]}}, "values": {"formation_energy_eV_per_atom": -0.06, "energy_above_hull_meV_per_atom": 33, "cohesive_energy_eV_per_atom": 3.47, "band_gap_eV": 0.0, "states_at_fermi_level_per_eV_per_atom": 0.26, "unenhanced_sommerfeld_coefficient_mJ_per_K2_per_mol_of_atoms": 0.6, "density_g_per_cm3": 15.73, "volume_Å3_per_atom": 16.7, "magnetic_order": "none", "formation_energy_with_spin_orbit_eV_per_atom": -0.067, "band_gap_with_spin_orbit_eV": 0.0, "states_at_fermi_level_with_spin_orbit_per_eV_per_atom": 0.26, "dimensions_of_bonding": 3, "is_polar": false, "nearest_neighbours_Å": {"Cu–Au": 2.75, "Au–In": 2.8}, "neighbours": {"Cu": "10 Au at 2.75 to 3.08 Å and 2 In at 3.01 Å [cuboctahedron]", "Au1": "3 Cu (2 at 2.75 and 1 at 2.84 Å), 1 In at 2.80 Å and 8 Au at 2.87 to 3.12 Å [cuboctahedron]", "Au2": "4 Cu (2 at 2.79, 1 at 3.07 and 1 at 3.08 Å), 3 In at 2.86 Å and 5 Au (4 at 2.87 and 1 at 2.89 Å) [cuboctahedron]", "Au3": "3 Cu (2 at 2.77 and 1 at 2.78 Å) and 9 Au at 2.83 to 2.90 Å [cuboctahedron]", "In": "8 Au (2 at 2.80 and 6 at 2.86 Å) and 4 Cu at 3.01 Å [cuboctahedron]"}, "shortest_distances_of_other_pairs_Å": {"Cu–Cu": 3.95, "In–In": 3.95}, "lowest_mixture_of_other_formulas": [{"formula": "CuAu2", "space_group": "I4/mmm", "share_of_atoms": 0.667, "formation_energy_eV_per_atom": -0.046, "structure_is_from": "Alexandria"}, {"formula": "Au10In3", "space_group": "P6_3/m", "share_of_atoms": 0.206, "formation_energy_eV_per_atom": -0.131, "structure_is_from": "the Materials Project"}, {"formula": "AuIn", "space_group": "Cmcm", "share_of_atoms": 0.127, "formation_energy_eV_per_atom": -0.28, "structure_is_from": "our own calculations"}], "energy_above_that_mixture_meV_per_atom": 33}, "notes_on_the_results": {"notes": ["No lower state came from starting with parallel spins."]}, "run_times": {"relaxation_and_ground_state": ["The learned potential PET-MAD, first guess at the structure, which DFT may not use (9 atoms): 8 s on 4 vCPUs (AMD EPYC).", "r²SCAN single point, 2 runs (9 atoms): 12 s (72 k-points, spin-polarised) and 13 s (240 k-points, light settings) on 4 vCPUs (Intel Xeon).", "r²SCAN single point, 3 runs (9 atoms): from 11 s (240 k-points, spin-polarised, light settings) to 25 s (640 k-points) on 16 vCPUs (Intel Xeon), summing to 50 s.", "r²SCAN relaxation, 2 runs (9 atoms): 15 s (288 k-points, 5 steps) and 27 s (640 k-points, 6 steps) on 16 vCPUs (Intel Xeon).", "r²SCAN single point with band energies (9 atoms, 300 k-points, bands at 390 k-points): 25 s on 16 vCPUs (Intel Xeon).", "r²SCAN single point with density of states (9 atoms, 144 k-points, 1,152-point k-mesh for the density of states): 17 s on 16 vCPUs (Intel Xeon).", "r²SCAN+SOC single point with density of states (9 atoms, 144 k-points, 1,152-point k-mesh for the density of states): 80 s on 16 vCPUs (Intel Xeon).", "Together these used 59 vCPU-minutes."]}}